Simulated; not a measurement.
{"material": "amorphous SiO₂/largely crystalline HfO₂ with an oxide layer of 50% Ba and 50% Ga", "family": "dipole layers between amorphous silica and largely crystalline hafnia", "design": {"dopant": "Ga", "codopant": "Ba", "share": 50}, "added_cations_1e14_per_cm2": {"Ba": 3.63, "Ga": 3.63}, "method": "Learned potentials made this structure. NEP89 quenched the two films, and PET-MAD relaxed them, and then, with every mass set to 25 u, melted the middle of the stack at 5000 K, held it at 3200 K for 4.5 ps, cooled it to 1400 K in 9 ps and then to 100 K, and relaxed it. r²SCAN at 500 eV (PAW, Γ point, dipole correction) then relaxed it for up to 12 steps, towards 0.12 eV/Å. Atoms tagged 0 stayed where the potentials put them, and those tagged 2 moved as one body. The undoped stacks' and crystalline oxides' values were calculated beforehand in the DFT code, with the same PAW files. A threshold shift is the vacuum step of a blank, which is the same stack with a layer of HfO₂, less this stack's.", "check_against_measurements": "This method missed its check: for six elements, differences between mean shifts were 0.32 V off, where 0.25 was allowed and predicting no change gives 0.44. That supports a large change's direction, and not its size. The other quantities are unchecked. No measured shift was compared for Ba. No measured shift was compared for Ga.", "limits": "There is no silicon channel, gate metal or fixed charge, and the layer was put at the interface by hand. The potentials have no explicit long-range electrostatics. PET-MAD's energies favour large dipoles more than r²SCAN's do, so it probably exaggerates differences between layers. The slab's free faces can set its gap. The melt's height is fixed by an assumed volume for each oxide, which the added thickness mostly repeats.", "note": "This is one small glass. Its step scatters from glass to glass by 0.6 to 1.2 V, depending on the layer, so only the mean of many is a prediction. A state's shares are as the DFT code divides it among the atoms, and another division would give other shares.", "zero_of_the_shifts": "The blank only adds HfO₂ to HfO₂, which should shift nothing, yet its vacuum step lies 0.26 ± 0.05 V from that of the stack with no layer, for an unknown cause. So the zero of these shifts is unsure by about that much, and those from the blank were mostly more negative than the measured ones.", "threshold_shift_of_all_cells_V": {"mean": -0.695, "standard_error": 0.082, "cells": 128, "mean_from_the_stack_with_no_layer": -0.43}, "r2SCAN": {"vacuum_step_hafnia_less_silica_eV": 0.311, "slab_gap_eV": 3.961, "highest_filled_state_shares": {"Si": 0.0, "O": 0.95, "Hf": 0.05, "Ba": 0.0, "Ga": 0.0}, "lowest_empty_state_shares": {"Si": 0.21, "O": 0.72, "Hf": 0.01, "Ba": 0.04, "Ga": 0.02}, "threshold_shift_V": -2.713, "largest_force_left_eV_per_angstrom": 0.761, "dopants": {"Ba": {"effective_coordination_number": 6.25, "oxygen_bond_angstrom": 2.741, "share_of_its_oxygens_on_Si": 0.64, "share_of_its_oxygens_on_Hf": 0.36}, "Ga": {"effective_coordination_number": 4.16, "oxygen_bond_angstrom": 1.864, "share_of_its_oxygens_on_Si": 0.27, "share_of_its_oxygens_on_Hf": 0.6}}, "Si_O_Si_bridges": 43, "oxygens_on_one_Si": 10, "O_O_bonds": 0}, "structure_from_the_learned_potentials": {"cell_angstrom": [10.5, 10.5, 29.0], "elements": "Si O O O O O Si Si Si O O Si O O O O Si O Si O O Si Si O O O Si O O Si O O Si Si O Si O Si O O Si Si Si O O O O O Si O O O O O O O O O Si O O O Si O Si O Si O O O Si O Hf Hf Hf O O O O O O O O O O O O Hf Hf Hf O O Hf Hf Hf O Hf Hf O Hf Hf O O O O O Hf O O O Hf Hf O Hf O O O Hf O Hf O O O O O O O O Hf O O O O O O Hf Hf Hf O Hf O O O O O Ba Ba Ga Ba O O O O Ga O O O O O Ga Ga Ba", "tags": "111000101110100101011000000101000111100011001001010100101011011010010101222211222112211111121122212121211122111121112212211112222212212122211122111111111111111111", "positions_angstrom": [[6.27, 4.069, 12.563], [8.918, 5.402, 9.911], [5.791, 1.217, 10.506], [1.648, 9.165, 5.609], [3.771, 7.743, 5.231], [7.476, 1.032, 5.872], [0.722, 2.155, 13.012], [8.667, 5.42, 8.286], [5.233, 8.005, 14.097], [6.222, 8.721, 12.935], [5.97, 3.811, 10.964], [5.131, 8.196, 6.018], [7.677, 7.402, 11.115], [7.151, 5.95, 8.166], [3.136, 3.356, 7.175], [3.534, 7.738, 9.876], [9.757, 3.975, 6.263], [4.873, 4.613, 13.225], [4.71, 3.02, 7.147], [3.59, 2.787, 10.905], [1.91, 4.256, 9.456], [0.182, 9.459, 6.225], [2.316, 7.725, 5.928], [6.136, 0.165, 7.895], [9.752, 8.157, 5.888], [8.655, 4.036, 7.452], [6.038, 0.501, 6.335], [8.15, 9.979, 11.764], [9.465, 2.635, 5.458], [2.357, 3.861, 11.028], [4.958, 1.707, 6.209], [1.26, 6.576, 5.508], [10.224, 6.617, 6.073], [9.659, 0.076, 11.594], [4.176, 7.067, 13.282], [5.099, 2.671, 10.277], [9.823, 6.369, 12.173], [5.891, 5.716, 7.177], [1.317, 1.88, 8.476], [0.708, 3.971, 6.98], [5.581, 10.493, 9.413], [3.552, 5.568, 13.279], [0.189, 0.71, 8.635], [9.818, 6.382, 7.644], [1.581, 9.467, 9.992], [0.458, 9.828, 7.801], [9.933, 0.17, 5.51], [6.198, 9.224, 10.194], [9.016, 1.282, 6.226], [1.115, 3.214, 11.814], [6.062, 6.858, 6.003], [10.018, 0.543, 10.096], [9.345, 1.273, 7.846], [4.539, 5.926, 8.068], [9.842, 1.377, 12.557], [2.402, 7.455, 7.538], [7.506, 5.138, 12.415], [9.585, 5.311, 5.335], [7.031, 8.82, 11.519], [2.786, 5.239, 11.798], [4.741, 8.423, 7.589], [2.459, 9.445, 19.262], [8.47, 6.007, 11.433], [5.104, 2.772, 8.691], [3.102, 9.343, 10.312], [5.697, 9.625, 5.512], [1.774, 3.389, 8.045], [0.454, 2.793, 14.463], [5.662, 4.224, 6.577], [3.369, 9.521, 11.904], [3.788, 7.325, 8.345], [3.979, 10.332, 9.371], [4.448, 4.507, 23.329], [7.948, 9.759, 23.347], [6.198, 1.842, 22.232], [7.948, 0.727, 21.955], [2.676, 4.521, 19.611], [2.726, 1.998, 20.189], [6.2, 8.465, 23.716], [4.449, 3.254, 21.744], [7.952, 8.508, 21.762], [1.477, 9.004, 14.422], [2.525, 5.388, 14.494], [6.196, 5.654, 23.762], [6.195, 0.408, 23.768], [4.854, 10.289, 18.786], [6.174, 2.088, 20.024], [1.746, 5.831, 16.344], [4.391, 8.341, 19.51], [6.18, 6.182, 16.936], [7.992, 2.242, 18.093], [4.448, 0.726, 21.947], [9.417, 5.996, 17.846], [1.054, 3.412, 19.49], [4.448, 9.761, 23.344], [0.948, 0.728, 21.948], [0.948, 4.508, 23.334], [7.831, 3.481, 19.61], [4.451, 8.506, 21.76], [3.011, 0.702, 18.602], [7.947, 4.506, 23.332], [10.316, 6.139, 15.968], [2.698, 0.411, 23.765], [1.102, 1.69, 18.334], [7.682, 10.298, 18.688], [1.314, 3.924, 17.195], [2.7, 7.097, 22.241], [9.695, 3.215, 23.707], [7.9, 4.993, 16.962], [6.263, 7.766, 20.168], [4.446, 3.656, 19.716], [1.004, 8.046, 19.596], [9.701, 8.467, 23.718], [8.06, 8.522, 19.573], [2.497, 0.252, 16.649], [5.009, 4.687, 16.508], [7.949, 5.982, 21.949], [9.698, 1.845, 22.236], [6.186, 4.634, 19.346], [9.7, 7.098, 22.242], [2.7, 5.655, 23.762], [2.799, 7.207, 20.19], [10.086, 9.49, 19.046], [5.959, 1.58, 16.485], [2.624, 7.546, 16.524], [2.7, 3.215, 23.7], [0.944, 3.255, 21.75], [9.699, 0.41, 23.769], [2.698, 1.844, 22.23], [7.948, 3.255, 21.747], [0.861, 6.595, 18.235], [9.698, 5.655, 23.762], [0.95, 5.98, 21.948], [9.6, 7.2, 20.103], [0.949, 8.505, 21.76], [9.56, 0.842, 18.394], [0.948, 9.762, 23.343], [6.199, 7.097, 22.24], [6.197, 3.213, 23.701], [1.385, 2.12, 16.19], [4.934, 7.277, 17.99], [7.966, 7.397, 17.902], [4.45, 5.98, 21.943], [2.698, 8.467, 23.714], [10.016, 1.119, 16.464], [9.601, 7.89, 14.257], [0.768, 7.131, 10.177], [4.662, 2.915, 16.427], [8.244, 2.837, 15.466], [4.422, 9.227, 14.802], [0.083, 9.361, 12.149], [9.691, 2.039, 20.101], [9.665, 4.463, 19.198], [2.769, 9.134, 15.724], [6.172, 7.191, 15.149], [1.939, 1.089, 13.089], [6.64, 2.783, 13.402], [4.111, 2.46, 18.15], [3.225, 2.501, 15.38], [1.778, 9.773, 12.824], [6.282, 1.016, 18.299], [4.642, 1.078, 13.647]]}, "structure_after_r2SCAN": {"cell_angstrom": [10.5, 10.5, 29.0], "elements": "Si O O O O O Si Si Si O O Si O O O O Si O Si O O Si Si O O O Si O O Si O O Si Si O Si O Si O O Si Si Si O O O O O Si O O O O O O O O O Si O O O Si O Si O Si O O O Si O Hf Hf Hf O O O O O O O O O O O O Hf Hf Hf O O Hf Hf Hf O Hf Hf O Hf Hf O O O O O Hf O O O Hf Hf O Hf O O O Hf O Hf O O O O O O O O Hf O O O O O O Hf Hf Hf O Hf O O O O O Ba Ba Ga Ba O O O O Ga O O O O O Ga Ga Ba", "tags": "111000101110100101011000000101000111100011001001010100101011011010010101222211222112211111121122212121211122111121112212211112222212212122211122111111111111111111", "positions_angstrom": [[6.537, 3.878, 12.383], [9.004, 5.35, 9.884], [5.869, 1.116, 10.46], [1.648, 9.165, 5.609], [3.771, 7.743, 5.231], [7.476, 1.032, 5.872], [0.844, 2.169, 12.847], [8.667, 5.42, 8.286], [5.735, 7.703, 13.941], [6.59, 8.695, 12.882], [6.255, 3.711, 10.769], [5.131, 8.196, 6.018], [7.89, 7.38, 10.992], [7.151, 5.95, 8.166], [3.136, 3.356, 7.175], [3.6, 7.684, 9.89], [9.757, 3.975, 6.263], [5.106, 4.296, 13.001], [4.71, 3.02, 7.147], [3.769, 2.732, 10.882], [2.039, 4.267, 9.413], [0.182, 9.459, 6.225], [2.316, 7.725, 5.928], [6.136, 0.165, 7.895], [9.752, 8.157, 5.888], [8.655, 4.036, 7.452], [6.038, 0.501, 6.335], [8.201, 10.062, 11.516], [9.465, 2.635, 5.458], [2.551, 3.797, 10.94], [4.958, 1.707, 6.209], [1.26, 6.576, 5.508], [10.224, 6.617, 6.073], [9.712, 0.116, 11.592], [4.841, 6.823, 12.874], [5.259, 2.6, 10.243], [9.94, 6.321, 12.185], [5.891, 5.716, 7.177], [1.317, 1.88, 8.476], [0.708, 3.971, 6.98], [5.598, 10.396, 9.398], [3.99, 5.449, 13.06], [0.189, 0.71, 8.635], [9.818, 6.382, 7.644], [1.606, 9.3, 10.105], [0.458, 9.828, 7.801], [9.933, 0.17, 5.51], [6.247, 9.111, 10.131], [9.016, 1.282, 6.226], [1.27, 3.064, 11.556], [6.062, 6.858, 6.003], [10.173, 0.561, 10.121], [9.345, 1.273, 7.846], [4.539, 5.926, 8.068], [9.894, 1.475, 12.486], [2.402, 7.455, 7.538], [7.657, 5.063, 12.338], [9.585, 5.311, 5.335], [7.22, 8.783, 11.387], [2.982, 5.153, 11.73], [4.741, 8.423, 7.589], [3.101, 9.363, 18.832], [8.608, 5.974, 11.412], [5.104, 2.772, 8.691], [3.148, 9.263, 10.351], [5.697, 9.625, 5.512], [1.774, 3.389, 8.045], [0.767, 3.023, 14.176], [5.662, 4.224, 6.577], [3.464, 9.511, 11.912], [3.788, 7.325, 8.345], [3.991, 10.252, 9.374], [5.068, 4.271, 22.634], [8.568, 9.524, 22.653], [6.818, 1.607, 21.538], [8.568, 0.492, 21.26], [3.303, 4.33, 18.972], [3.346, 1.826, 19.51], [6.82, 8.229, 23.022], [5.069, 3.018, 21.05], [8.572, 8.273, 21.067], [1.749, 8.673, 14.229], [3.151, 5.539, 14.417], [6.816, 5.418, 23.067], [6.815, 0.172, 23.074], [5.453, 10.042, 18.053], [6.774, 1.878, 19.305], [2.158, 5.697, 16.179], [4.969, 8.148, 18.862], [6.793, 5.846, 16.748], [8.582, 1.945, 17.414], [5.068, 0.491, 21.252], [9.997, 5.762, 17.657], [1.653, 3.233, 18.873], [5.068, 9.525, 22.65], [1.568, 0.492, 21.253], [1.568, 4.272, 22.64], [8.393, 3.287, 18.85], [5.071, 8.27, 21.066], [3.618, 0.526, 17.974], [8.567, 4.271, 22.638], [10.773, 5.965, 15.748], [3.318, 0.175, 23.07], [1.694, 1.488, 17.678], [8.275, 10.052, 17.96], [1.829, 3.73, 16.697], [3.32, 6.861, 21.547], [10.315, 2.979, 23.013], [8.528, 4.551, 17.045], [6.862, 7.548, 19.424], [5.006, 3.436, 19.073], [1.707, 7.866, 18.828], [10.321, 8.231, 23.023], [8.635, 8.372, 18.921], [3.08, 0.132, 16.025], [6.052, 4.318, 15.81], [8.569, 5.746, 21.254], [10.318, 1.61, 21.542], [6.655, 4.522, 18.712], [10.32, 6.862, 21.548], [3.32, 5.42, 23.068], [3.423, 7.01, 19.507], [10.686, 9.231, 18.28], [6.486, 1.25, 15.808], [2.515, 7.704, 16.775], [3.32, 2.979, 23.005], [1.564, 3.019, 21.056], [10.319, 0.174, 23.074], [3.318, 1.608, 21.536], [8.568, 3.019, 21.053], [1.459, 5.962, 18.072], [10.318, 5.419, 23.068], [1.57, 5.744, 21.254], [10.172, 7.04, 19.401], [1.569, 8.27, 21.066], [10.181, 0.604, 17.716], [1.568, 9.526, 22.649], [6.819, 6.862, 21.546], [6.817, 2.977, 23.007], [1.91, 1.958, 15.592], [5.256, 6.875, 17.378], [8.501, 7.157, 17.277], [5.07, 5.744, 21.249], [3.318, 8.232, 23.02], [10.596, 0.892, 15.774], [9.7, 7.865, 14.45], [0.9, 6.929, 10.253], [5.277, 2.7, 15.768], [8.664, 2.806, 15.004], [4.768, 8.726, 14.733], [0.057, 9.426, 12.274], [10.299, 1.715, 19.417], [10.265, 4.186, 18.924], [3.068, 8.867, 15.464], [6.795, 6.942, 14.885], [1.938, 1.018, 13.185], [6.962, 2.53, 13.079], [4.722, 2.271, 17.474], [3.753, 2.428, 14.811], [1.823, 9.703, 12.801], [6.866, 0.771, 17.624], [5.119, 0.627, 13.486]]}, "run_times": ["melt and quench of 2 cells with the learned potential PET-MAD, 64 runs (162 atoms): 2,363 to 5,085 s each on 4 vCPUs (AMD EPYC, Intel Xeon).", "r²SCAN relaxation, 128 runs (162 atoms): 105 to 721 s each on 16 vCPUs (AMD EPYC, Intel Xeon).", "HSE06 single point, 4 runs (162 atoms): 420 to 1,134 s each on 16 vCPUs (AMD EPYC, Intel Xeon)."]}